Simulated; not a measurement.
{"formula": "LiNpF4", "space_group": "C2/c", "property": "magnetic ordering temperature, exchange couplings and magnons", "method": {"name": "r²SCAN+U (U = 1 eV on Np) fit to collinear orders' energies, with a classical Monte Carlo", "program": "The DFT code and UppASD 6.0.2", "known_error": "Our tests had too few crystals with such spins to give its error."}, "notes": ["The couplings are from the energies of collinear orders, with the relaxed crystal held. 16 runs were made, in cells of up to 24 atoms. The k-meshes have 30 to 60 points.", "The Curie–Weiss temperature is much rougher than an ordering temperature, and can have the wrong sign where couplings compete.", "With the same couplings, quantum spins S would have mean-field and Curie–Weiss temperatures (S + 1)/S times as large as these classical ones.", "With a U the couplings and magnons may still be too strong. Classical spins order too low, which can hide that in the temperature.", "The remaining notes are on the crystal's structure and ground state.", "The ground state's moments on neptunium are the spins alone, without the orbital moments that spin–orbit coupling brings. The real moments on neptunium, and their order, may be quite different, or they may vanish.", "An order of f orbitals can distort a crystal far more here than it really does.", "With spin–orbit coupling a gap in r²SCAN+U is usually too narrow, so it needn't be nearer the real one than the gap without.", "r²SCAN+U can choose the wrong magnetic order, or give one to a crystal that really has none."], "structure": {"cell": {"a": 7.437, "b": 11.539, "c": 5.239, "beta": 134.07}, "sites": [["Li", "4e", 0, 0.1215, 0.25], ["Np", "4e", 0, 0.6257, 0.25], ["F", "8f", 0.153, 0.2063, 0.1337], ["F", "8f", 0.2275, 0.4557, 0.3223]], "relaxed_in": "r²SCAN+U (U = 1 eV on Np)", "starting_structure": "a calculated one from the Alexandria database"}, "values": {"neel_temperature_K": null}, "ground_state": {"method": "r²SCAN+U", "program": "dft", "energy_above_hull_meV_per_atom": 55, "magnetic_order": "antiferromagnetic"}, "notes_on_the_results": {"notes": ["Because of the f moments of Np, none of the figures below is given as a value.", "They are fitted to E = −Σ J e·e over pairs of unit vectors, so a positive J favours parallel spins. There are 7 couplings, out to 6.9 Å, which take in those of longer bonds. Of the couplings, 3 are too small to tell from none, and taken as none. The fit has no separate term for 2 bonds within that reach, the shortest at 6.57 Å, so their couplings are either missing or taken in by others. The fit misses the energies by 0.01 meV per spin, where those energies span 3.5 meV per spin. The spins are Np 4.0 μB, by the orders' net moments. Spin–orbit coupling is left out, and the functional describes the f moments of Np badly, so what follows may be far from the truth.", "The chief couplings in meV, each with the first atom's number of such neighbours and how their spins lie: Np–Np −1.38 (2 at 3.91 Å, opposed), −0.38 (2 at 3.91 Å, opposed), +0.01 (2 at 5.34 Å, parallel), +0.01 (4 at 6.86 Å, parallel).", "All of one atom's couplings add up to: Np +3.58 meV. In such a sum each counts as positive where it favours this order. In the model, parallel spins lie 3.5 meV per spin above this order, with the structure held.", "In the model this order is stable against every small turn, so no spiral, canting or other order lies lower.", "In a classical Monte Carlo (UppASD) it orders at 7.5 K, against 14 K in mean field. The Curie–Weiss temperature is −13 K for these classical spins.", "Magnons, by UppASD's linear spin-wave theory without anisotropy: their band is 1.8 meV wide, and long waves travel at 0.65 km/s in the fastest direction and 0.36 in the slowest."]}, "run_times": {"this_property": ["r²SCAN+U single point, 2 runs (12 atoms, 60 k-points, spin-polarised): 43 to 46 s each on 4 vCPUs (Intel Xeon).", "r²SCAN+U single point, 14 runs (24 atoms, spin-polarised): from 19 s to 1.7 min (both of those: 36 k-points) on 16 vCPUs (Intel Xeon), summing to 9.8 min.", "UppASD, classical Heisenberg Monte Carlo temperature scan with the model's ground state and spin waves (2 spins and 10 couplings per cell, supercells of some thousands of spins): 23 s on 16 vCPUs (AMD EPYC).", "Together these used 2.8 vCPU-hours."]}}